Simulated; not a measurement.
{"step": "CH2C(O)CHCHCHC* → CH2C(O)CCHCHC* + H*", "face": "Pt(111)", "about": "Part of a network of reactions for the thermal atomic layer deposition of Pt on itself. The slab was cut from the crystal at rev-vdW-DF2's lattice (a = 3.954 Å), and is 6.8 Å thick, with its lowest 50% of atoms held. In rev-vdW-DF2's tests of this slab with Cl, CO and an adatom, a finer k-mesh than the energies' moved an energy of adsorption by up to 0.02 eV (1.5%), a wider cell (where the site was the same) by 0.03 eV (1.7%), and more held layers by 0.04 eV (2.7%), where the percentages are of those energies' mean size.", "method": "Plane-wave PAW DFT in our DFT code. rev-vdW-DF2 made the structures and vibrations, from starts that learned potentials proposed, and r²SCAN+rVV10, optB88-vdW and RPBE are single points on those structures. optB88-vdW is close kin to rev-vdW-DF2, so their agreement shows little, and RPBE has no dispersion, so it binds large fragments too weakly. A star marks what is adsorbed. Each fragment is alone in its cell on a clean face, where a film that grows is crowded and rough. Energies are electronic, with no zero-point energy unless they say so. The slab is Pt76, with its lowest 38 atoms held, in a cell of 1.29 nm² by 25 Å, with a dipole correction. Its k-mesh is 2×2 shifted for structures and 3×3 shifted for energies, which are extrapolated from a Gaussian smearing of 0.2 eV. Each energy had a search for lower electronic states. rev-vdW-DF2's also tested for a magnet, and the other methods have spin only where it found one. Wavenumbers are with the slab held still, so by the reduced mass the stretch of a bond to one of its atoms is too low, by up to about half where that atom is much the lighter. Reactants and products are each at their lowest found, and apart, from runs that aren't among those timed here. Atoms count as bonded within 1.22 times the sum of their covalent radii plus 0.1 Å, and hollows of different stacking aren't told apart.", "search": "The learned potential PET-MAD began 18 scans and 40 guesses with the bonds half made, and refined the lowest, which it also tried at 24 other places. Another learned potential climbed from 32 copies of the lowest tops. DFT tried 4 of the lowest paths, and a lower one may exist. Moves between sites and conformers are taken to be faster than the step. One calculator jumped between all these structures, which is the likely cause of any warning on its trajectory's energy.", "known_errors": ["Against 15 barriers of small molecules on Ru, Rh, Ir and NiAl, derived from measurements (three are those of functionals that match molecular beams, one of them RPBE), the mean absolute error was 0.41 eV (46% of the mean size) in rev-vdW-DF2, 0.50 (55%) in r²SCAN+rVV10, 0.35 (39%) in optB88-vdW and 0.16 (18%) in RPBE. On average rev-vdW-DF2 put the 7 from the gas 0.56 eV (77%) too low, the 5 splittings on the surface 0.29 eV (31%) too low and the 3 recombinations 0.28 eV (22%) too high. In rev-vdW-DF2, 29 differences between them of over 0.2 eV (0.87 on average) were 58% off, and 86% had the right sign. So rev-vdW-DF2 missed our pass mark (0.2 eV and 25%, with differences under 50% off and 85% right in sign). RPBE met it. Trends between faces are barely tested. No measured case had a halogen, a precursor or a large ligand, or was on Mo or a silicide.", "A random 162 steps were searched again on PET-MAD alone, about three times as hard and from another seed. In rev-vdW-DF2 its top was over 0.1 eV lower (about 14% of a typical barrier) in 24, and that much higher in 11. Only 10 of the lower ones were converged saddles that lead to the products, and those were at most 0.5 eV lower.", "As a test of the program alone, VASP made r²SCAN+rVV10 single points on the same structures for 1099 steps of smaller fragments without spin. Its barriers differed from our DFT code's by a mean 0.004 eV (0.6% of their mean size), and by at most 0.03."], "outcome": "The top is a saddle that was converged on DFT's forces, with a negative curvature along its mode. DFT relaxations from its two sides gave the structures before and after it. Those could stop at 0.05 eV/Å, so either may be a shelf and no true minimum.", "top_above_the_reactants_eV": {"rev-vdW-DF2": 0.78, "r²SCAN+rVV10": 1.04, "optB88-vdW": 0.7, "RPBE": 0.38, "range": "0.66 eV, 91% of their mean size (0.34 eV without RPBE)"}, "reaction_energy_eV": {"rev-vdW-DF2": 0.13, "r²SCAN+rVV10": 0.11, "optB88-vdW": 0.22, "RPBE": -0.03, "range": "0.25 eV, 204% of their mean size (0.11 eV without RPBE)", "signs": "too near zero to tell"}, "rates": {"about": "By transition-state theory, at kT/h over the highest in free energy of the top and the two sides, with no tunnelling, diffusion or count of equivalent paths. Where two fragments meet, a constant is per site, and is to be multiplied by both coverages. The adsorbate's atoms vibrate harmonically on a rigid slab, with imaginary modes and those under 50 cm⁻¹ raised to that, which understates the entropy of what is loosely bound.", "°C": [200, 300, 400], "forward": {"rev-vdW-DF2_zero_point_change_to_the_top_eV": -0.2, "rev-vdW-DF2_prefactor_over_the_top_at_300_°C_per_s": "5.2e+13", "log10_rate_constant_per_s": {"rev-vdW-DF2": [7.4, 8.6, 9.4], "r²SCAN+rVV10": [4.6, 6.3, 7.5], "optB88-vdW": [8.2, 9.2, 10.0], "RPBE": [11.7, 12.1, 12.4], "range": [7.1, 5.8, 4.9], "range_without_RPBE": [3.6, 2.9, 2.5]}}, "backward": {"rev-vdW-DF2_zero_point_change_to_the_top_eV": -0.03, "rev-vdW-DF2_prefactor_over_the_top_at_300_°C_per_s": "1.8e+13", "log10_rate_constant_per_s": {"rev-vdW-DF2": [6.5, 7.8, 8.6], "r²SCAN+rVV10": [3.5, 5.3, 6.5], "optB88-vdW": [8.3, 9.2, 9.9], "RPBE": [9.2, 9.9, 10.5], "range": [5.7, 4.6, 4.0], "range_without_RPBE": [4.8, 3.9, 3.4]}}}, "in_rev-vdW-DF2": {"apart": {"CH2C(O)CHCHCHC*": "C to 3 Pt; C to 1 Pt (×4); O to 1 Pt", "CH2C(O)CCHCHC*": "C to 3 Pt; C to 1 Pt (×3); C to 2 Pt", "H*": "H to 3 Pt"}, "along_the_path": {"before": {"eV_against_the_top_on_the_structures_mesh": -0.76, "parting_C6–H7_Å": 1.1, "bonded": "C to 3 Pt; C to 1 Pt (×3)"}, "top": {"eV_against_the_top_on_the_structures_mesh": 0.0, "parting_C6–H7_Å": 1.62, "bonded": "C to 3 Pt; C to 1 Pt (×2); H to 1 Pt"}, "after": {"eV_against_the_top_on_the_structures_mesh": -0.4, "parting_C6–H7_Å": 3.03, "bonded": "C to 3 Pt; C to 1 Pt (×2); H to 1 Pt"}}, "at_the_top": {"bonds_to_the_slab_Å": {"C1–Pt(s)": [2.0, 2.02, 2.02], "C6–Pt(s)": [2.01], "H7–Pt(s)": [1.69], "C9–Pt(s)": [2.08]}, "own_bonds_Å": {"C1–C2": 1.43, "C2–C4": 1.39, "C4–C6": 1.42, "C6–C8": 1.51, "C8–C9": 1.5, "C8–O12": 1.22}, "bader_charge_e": -0.19, "bader_charges_e": {"C1": -0.23, "C2": 0.01, "C4": 0.02, "C6": -0.14, "C8": 0.97, "C9": -0.08, "O12": -1.05}, "work_function_eV": {"clean": 5.95, "with_it": 5.64}, "d_band_centre_of_the_bonded_atoms_when_clean_eV": -2.18, "largest_move_of_a_slab_atom_Å": 0.21, "wavenumbers_cm-1": "818i 60 101 122 152 216 339 351 377 413 436 470 534 593 635 694 697 735 755 886 907 1004 1035 1096 1136 1162 1183 1295 1370 1376 1426 1632 2928 3022 3040 3056", "structure_Å": "C1 0.00 0.00 1.19; C2 -0.48 0.01 2.54; H3 0.27 -0.02 3.34; C4 -1.82 0.06 2.90; H5 -2.03 0.04 3.98; C6 -2.98 0.13 2.08; H7 -3.08 1.67 1.57; C8 -4.32 0.00 2.76; C9 -5.53 0.71 2.22; H10 -6.43 0.26 2.66; H11 -5.47 1.77 2.51; O12 -4.40 -0.70 3.77; Pt(s) -0.51 -1.60 0.07; Pt(s) -0.81 1.37 -0.02; Pt(s) 1.75 0.16 0.21; Pt(s) -3.08 -0.42 0.15; Pt(s) -3.39 2.41 0.09; Pt(s) -5.67 0.71 0.15"}}, "run_times": ["a search for a fragment's poses with the learned potential PET-MAD (88 atoms): 576 s on 16 vCPUs (AMD EPYC).", "a search for a step's saddles with the learned potential PET-MAD (88 atoms): 742 s on 16 vCPUs (AMD EPYC).", "rev-vdW-DF2 search for a saddle and its ends in our DFT code, with the learned potential PET-MAD choosing the steps, 2 runs (88 atoms): 639 to 1,874 s each on 16 vCPUs (AMD EPYC, Intel Xeon).", "rev-vdW-DF2 relaxation of a slab in our DFT code (76 atoms): 85 s on 16 vCPUs (Intel Xeon).", "rev-vdW-DF2 single point on a slab in our DFT code, with a search for lower electronic states, 3 runs (76 to 88 atoms): 26 to 1,116 s each on 16 vCPUs (AMD EPYC, Intel Xeon).", "r²SCAN+rVV10 single point on a slab in our DFT code, with a search for lower electronic states, 2 runs (76 to 88 atoms): 201 to 787 s each on 16 vCPUs (AMD EPYC, Intel Xeon).", "optB88-vdW single point on a slab in our DFT code, with a search for lower electronic states, 2 runs (76 to 88 atoms): 106 to 128 s each on 16 vCPUs (AMD EPYC).", "RPBE single point on a slab in our DFT code, with a search for lower electronic states, 2 runs (76 to 88 atoms): 88 to 92 s each on 16 vCPUs (AMD EPYC, Intel Xeon).", "searches for saddles and their ends with a learned potential, and not DFT (88 atoms): 19 s on one shared H100.", "rev-vdW-DF2 force constants of an adsorbate by finite differences in our DFT code, 2 runs (88 atoms): 1,474 to 3,760 s each on 16 vCPUs (AMD EPYC, Intel Xeon)."]}